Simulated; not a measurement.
{"formula": "Ca3Pt8Cu", "space_group": "R3m", "property": "orbital make-up of the electronic states", "method": {"name": "r²SCAN, with Löwdin's projections of the states", "program": "our DFT code", "known_error": "In our tests on 61 crystals, our DFT code and VASP agreed within 0.05 eV on a centre and 1 point on a share nine times in ten, but another choice of orbitals often changes a share by 10 to 60% of itself, and typically moves a centre by 0.1 eV, or by 0.3 for an early metal's d and 0.7 for a metal's p."}, "notes": ["Our DFT code projects the states on free atoms' orbitals, made orthogonal by Löwdin's method, and our own script averages over energy, so counts and shares are approximate.", "A shell's centre is the mean energy of the middle 80% of its filled states, over all its element's atoms, and its marks are the means around their 10% and 90% points. Its count includes its share of the bonds, so a formally empty shell has one too.", "Energies are from the Fermi level, and states are counted down to −12 eV. A shell may have gaps between its marks, so its centre is a mean and needn't be a level. Weight in a distant band can pull a mark far out, and the centre too.", "Densities of states are of both spins, and are converged to about 5%, except beside narrow peaks and in dips. Those at the Fermi level are averaged over about 0.1 eV, so beside a steep edge they take in its tail.", "The rest of the states lies in shells that aren't named, such as most elements' outer s, or in no orbital, as between the atoms. Most metals' empty p shells aren't projected on, so their neighbours' counts and shares take in part of that weight.", "The empty d shell of Ca is projected on for the shares, and not for the counts.", "The d shell of Ca is wide enough to take in part of the neighbours' states, so its weight at the Fermi level can be too high.", "These states are calculated without spin–orbit coupling, which would split Pt 5d."], "structure": {"cell": {"a": 5.36, "c": 26.225}, "sites": [["Ca", "3a", 0, 0, 0], ["Ca", "3a", 0, 0, 0.1295], ["Ca", "3a", 0, 0, 0.5143], ["Pt", "3a", 0, 0, 0.3163], ["Pt", "3a", 0, 0, 0.8171], ["Pt", "9b", 0.167, 0.833, 0.3995], ["Pt", "9b", 0.1665, 0.8335, 0.9011], ["Cu", "3a", 0, 0, 0.6461]], "relaxed_in": "r²SCAN", "starting_structure": "a calculated one from the Alexandria database"}, "values": {"filled_shells": {"Pt 5d": {"electrons_per_atom": 9.1, "centre_eV": -3.33, "lower_mark_eV": -5.5, "upper_mark_eV": -1.2}, "Cu 3d": {"electrons_per_atom": 9.9, "centre_eV": -2.05, "lower_mark_eV": -3.3, "upper_mark_eV": -1.3}}, "states_at_the_fermi_level_per_eV_per_atom": 0.61, "mean_states_per_eV_per_atom_in_ranges_from_the_fermi_level": {"−1.5 to 0 eV": 0.75, "−0.3 to 0 eV": 0.5, "0 to 0.3 eV": 0.58, "0 to 1.5 eV": 0.42}, "shares_at_the_fermi_level_percent": {"Pt 5d": 63, "Ca 3d": 9, "Cu 3d": 1, "the rest": 27}, "states_at_the_fermi_level_per_eV_per_atom_of_its_element": {"Ca 3d": 0.22, "Pt 5d": 0.57, "Cu 3d": 0.09}}, "ground_state": {"method": "r²SCAN", "program": "our DFT code", "energy_above_hull_meV_per_atom": 48, "magnetic_order": "none"}, "notes_on_the_results": {"notes": ["Within 1.5 eV of the Fermi level the density of states, per eV and atom and averaged over about 0.1 eV, is highest (2.11) at the lower end of that range. Within 1.5 eV of the Fermi level it is lowest (0.25) at +1.00 eV."]}, "run_times": {"this_property": ["Our DFT code, r²SCAN single point with density of states, 2 runs (12 atoms, 8×8×8 k-mesh, 15×15×15 k-mesh for the density of states): 82 to 99 s each on 16 vCPUs (AMD EPYC).", "Of these, the runs added for the analysis of the shells (methods run: r²SCAN) used 22 vCPU-minutes.", "Of these, the runs added for the analysis of the Fermi level (methods run: r²SCAN) used 26 vCPU-minutes.", "A calculation may also rest on runs that weren't added for it."]}}